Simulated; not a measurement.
{"material": "amorphous Si₂₄Se₇₆", "nominal_atomic_percent": {"Se": 76.0, "Si": 24.0}, "how_its_cells_were_made": "A learned potential (a NEP) cooled 6 melts of about 100 atoms (starting temperature 1200 K) at 0.7 K/ps, under 0.3 GPa, and another, PET-MAD, annealed them. VASP, in r²SCAN+rVV10 without spin, then relaxed each glass's atoms and volume at 0 K. The melts were cooled under a load, which was chosen to bring six trial glasses near their measured densities. So fast a quench leaves more disorder than a real glass has, and the composition may really crystallise or unmix.", "cell": "Number 6 of 6. One cell's values scatter about the glass's.", "atoms_in_the_cell": {"Se": 76, "Si": 24}, "structure": {"method": "A learned potential's quench, last relaxed in r²SCAN+rVV10 by our DFT code.", "cubic_cell_side_angstrom": 14.666, "positions_angstrom": {"Se": [[12.43, 14.44, 6.06], [10.86, 6.5, 0.36], [6.99, 11.38, 2.42], [1.82, 11.65, 3.45], [9.38, 4.74, 0.92], [12.68, 6.29, 7.32], [13.93, 0.85, 12.58], [7.19, 7.45, 2.59], [14.4, 9.29, 7.0], [0.21, 10.02, 3.03], [6.2, 5.87, 6.37], [4.32, 2.81, 5.28], [7.65, 1.22, 1.19], [5.09, 11.73, 5.37], [3.79, 6.21, 12.6], [1.89, 12.27, 0.12], [2.29, 11.39, 8.84], [1.46, 6.32, 0.91], [8.22, 12.65, 13.59], [7.55, 0.7, 10.88], [1.53, 5.92, 5.83], [8.84, 4.0, 8.28], [5.89, 5.67, 10.07], [4.67, 5.05, 1.49], [10.22, 9.35, 12.87], [13.53, 9.5, 10.89], [3.04, 3.59, 8.13], [10.87, 0.94, 14.26], [7.75, 5.03, 13.97], [4.84, 0.1, 8.07], [9.54, 6.22, 5.43], [5.23, 8.24, 3.67], [7.19, 14.49, 4.72], [4.3, 13.93, 2.23], [14.22, 0.34, 1.57], [7.93, 3.41, 4.22], [13.34, 3.6, 0.56], [1.15, 12.57, 5.54], [12.55, 3.38, 10.14], [2.09, 7.45, 9.2], [12.39, 12.5, 4.74], [6.71, 8.7, 12.17], [8.48, 7.72, 8.89], [12.96, 5.38, 3.9], [2.25, 2.66, 14.52], [2.48, 13.72, 12.94], [4.72, 2.04, 3.06], [13.02, 12.56, 9.2], [0.1, 4.14, 9.85], [8.01, 9.55, 5.62], [11.38, 13.75, 8.04], [10.18, 12.33, 4.01], [3.03, 9.84, 11.83], [0.5, 13.6, 11.8], [5.33, 9.31, 8.71], [4.44, 8.73, 0.32], [11.97, 10.39, 9.4], [9.16, 5.57, 12.03], [11.94, 8.97, 4.7], [7.02, 2.53, 7.82], [13.3, 10.88, 1.5], [5.41, 12.59, 11.07], [3.88, 1.51, 11.14], [4.0, 11.85, 0.92], [1.14, 0.66, 8.53], [9.13, 11.95, 10.3], [1.42, 3.33, 3.16], [10.3, 12.94, 1.75], [11.26, 5.4, 12.94], [13.79, 9.32, 14.4], [14.19, 2.89, 6.26], [10.48, 8.7, 2.84], [12.64, 1.09, 10.61], [11.97, 12.36, 12.94], [3.02, 9.18, 5.92], [11.01, 1.77, 3.03]], "Si": [[14.04, 5.14, 5.89], [5.86, 12.99, 3.61], [5.44, 0.06, 10.3], [6.31, 10.17, 4.25], [9.8, 0.51, 1.56], [12.35, 1.66, 1.17], [11.74, 6.76, 5.27], [1.52, 7.86, 7.02], [7.4, 5.76, 8.35], [0.85, 2.88, 8.1], [3.6, 6.62, 0.18], [6.94, 1.58, 3.32], [4.52, 8.37, 12.73], [6.39, 3.64, 5.9], [2.51, 4.33, 1.42], [6.51, 7.88, 10.05], [12.38, 10.13, 12.8], [7.58, 13.15, 11.46], [3.23, 1.46, 8.95], [3.21, 9.42, 9.59], [0.49, 2.39, 1.27], [9.88, 11.57, 12.43], [8.77, 7.97, 4.17], [1.55, 10.7, 6.78]]}}, "density": {"method": "The volume that VASP's r²SCAN+rVV10 gave after the learned potential's quench.", "known_error": "It was about 4% under the measured density in 32 chalcogenide glasses and films.", "g_per_cm3": 3.51}, "thermal_conductivity": {"method": "Calculated by the harmonic theory of Allen and Feldman, in r²SCAN+rVV10 without spin, by our plane-wave PAW DFT code. That relaxed the cell's atoms again at its volume, to 0.003 eV/Å, and found its force constants by perturbation theory, at 300 eV and Γ. They were interpolated to 4×4×4 wavevectors, with the long-ranged forces of the Born charges. A mode's diffusivity sums its couplings to the others by the heat flux, and we gave that sum's delta function a Gaussian's standard deviation of 0.44 meV, which is four spacings of the lower half of the modes. The modes have Bose–Einstein statistics, and the structure is frozen at every temperature. Anharmonicity, the long free paths of sound waves, any electrons' heat and a film's interfaces are left out.", "known_error": "It usually reads low, and it failed its check on changes. For about 35 chalcogenide glasses and films at room temperature, it gave a median of about 0.75 of the measured value, and 0.6 to 1.15 for eight in ten. Most bulk selenides read about 0.7, as did Ge₂Sb₂Te₅, the best-measured film, while one laboratory's films and two Te-rich glasses mostly read high. It followed the changes among bulk Ge–Ga–Se glasses, but among like tellurides it did worse than assuming none. Other temperatures are unchecked, and many such glasses soften or crystallise below 600 K.", "cautions": ["Some of these results are doubtful; see the notes after them."], "at_300_k_w_per_m_k": 0.142, "along_x_y_and_z_at_300_k_w_per_m_k": [0.157, 0.127, 0.142], "by_temperature_w_per_m_k": {"100 K": 0.117, "150 K": 0.128, "200 K": 0.135, "250 K": 0.139, "300 K": 0.142, "400 K": 0.145, "500 K": 0.147, "600 K": 0.148}, "notes_on_the_results": {"cautions": ["In this cell, halving or doubling the Gaussian changes the value at 300 K by 11%."]}}, "dielectric_response": {"method": "Perturbation theory in r²SCAN+rVV10 by our DFT code, on one shifted k-point, with the ions' part from the harmonic modes at Γ. One soft mode can dominate that part in a cell.", "known_error": "These weren't checked against measurements, and defect levels in a quenched cell's gap can inflate them. In 99 chalcogenide cells the electronic constant was a median 6% above that of a method in VASP, and the static one 9%.", "electronic_dielectric_constant": 5.02, "static_dielectric_constant": 6.17, "mean_born_charges_e": {"Se": -0.7, "Si": 2.22}}, "run_times": ["r²SCAN+rVV10 relaxation, perturbation theory with a field and Allen–Feldman sums in our DFT code (100 atoms): 964 s on 16 vCPUs (AMD EPYC)."]}